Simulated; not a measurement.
{"formula": "Cu2TeSeS2", "space_group": "Cmc2_1", "property": "spin–orbit splittings at the band edges", "method": {"name": "r²SCAN with spin–orbit coupling", "program": "dft", "known_error": "In our tests on 11 semiconductors with no atom heavier than tellurium, r²SCAN's split-off energies were typically 5% under the measured ones (in Carrier and Wei, arXiv:cond-mat/0403409), while its gaps are usually too narrow, and its spin splittings have had only one test against measurement (Sakano et al., arXiv:1205.3005)."}, "notes": ["The bands, and so the gap, were made self-consistent with spin–orbit coupling, with no atom moved.", "Coordinates of k are in the reciprocal axes of the conventional cell.", "The remaining notes are on the crystal's structure and ground state.", "r²SCAN puts Cu's and Ag's filled d levels too high, so such a compound's gap is typically 0.6 to 1.1 eV too narrow, and can close."], "caution": "Some of these results are doubtful; see the notes after them.", "structure": {"cell": {"a": 11.221, "b": 7.651, "c": 6.178}, "sites": [["Cu", "8b", 0.1862, 0.1432, 0], ["Te", "4a", 0, 0.2818, 0.4634], ["Se", "4a", 0, 0.2629, 0.8753], ["S", "8b", 0.1913, 0.1382, 0.3706]], "relaxed_in": "r²SCAN", "starting_structure": "a calculated one from the Alexandria database"}, "values": {"r²SCAN_gap_without_the_coupling_eV": 0.3, "r²SCAN_gap_with_the_coupling_eV": 0.25, "valence_top_at": "Γ", "conduction_bottom_at": "near k = (0, 0.72, 0)", "valence_spin_splitting_meV": 0, "valence_spin_splitting_coefficient_α_eV_Å": 0.08, "conduction_spin_splitting_meV": 67}, "ground_state": {"method": "r²SCAN", "program": "dft", "energy_above_hull_meV_per_atom": 77, "magnetic_order": "none"}, "notes_on_the_results": {"notes": ["r²SCAN's gap with the coupling, 0.25 eV, is well under HSE06's with spin–orbit coupling, 0.86, which can make the spin splittings many times too large.", "Without the coupling, the valence edge at Γ has three levels within 263 meV. With it, the second pair of levels there lies 77 meV lower than the first, and the third 265 meV lower. The closest fit to one threefold level has a split-off energy of 35 meV. That doesn't count as a value, since unrelated levels can fit so small an energy by chance.", "Without the coupling, the conduction edge isn't a threefold level that lies clear of the other bands, so it gets no split-off energy.", "Spins at the valence edge: the band's two branches lie within 1 meV of each other. Near Γ they part by 2αk, with a linear coefficient α of 0.08 eV Å along [1 0 0], 0.05 along [0 1 0], and next to nothing at right angles to both. The spins circle round the point at right angles to k, in Rashba's pattern. Their component along any one axis makes up at most 66% of their squared length, with each direction of k weighted by its splitting squared. Rashba's pattern makes up 97% of the spins' squared length, with the same weights.", "Spins at the conduction edge: the band's two branches lie 67 meV apart, with their spins along [1 0 0]. The edge is a valley away from the k-points at which time reversal makes them meet, so it has no linear coefficient. Of such points the band comes nearest to the edge at Γ, 107 meV higher, near which its branches part by 2αk, with α of 0.09 eV Å along [1 0 0], under 0.05 along [0 1 0], and next to nothing at right angles to both."]}, "run_times": {"this_property": ["r²SCAN+SOC single point with band energies (12 atoms, 72 k-points, with a search for the band edges over many further k-points): 48 s on 16 vCPUs (AMD EPYC)."]}}